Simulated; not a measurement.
{"formula": "Au2InBi", "space_group": "Pm", "property": "orbital make-up of the electronic states", "method": {"name": "r²SCAN, with Löwdin's projections of the states", "program": "our DFT code", "known_error": "In our tests on 61 crystals, our DFT code and VASP agreed within 0.05 eV on a centre and 1 point on a share nine times in ten, but another choice of orbitals often changes a share by 10 to 60% of itself, and typically moves a centre by 0.1 eV, or by 0.3 for an early metal's d and 0.7 for a metal's p."}, "notes": ["Our DFT code projects the states on free atoms' orbitals, made orthogonal by Löwdin's method, and our own script averages over energy, so counts and shares are approximate.", "A shell's centre is the mean energy of the middle 80% of its filled states, over all its element's atoms, and its marks are the means around their 10% and 90% points. Its count includes its share of the bonds, so a formally empty shell has one too.", "Energies are from the Fermi level, and states are counted down to −12 eV, or −17 for In 5s, In 5p, Bi 6s and Bi 6p. A shell may have gaps between its marks, so its centre is a mean and needn't be a level. Weight in a distant band can pull a mark far out, and the centre too.", "Densities of states are of both spins, and are converged to about 5%, except beside narrow peaks and in dips. Those at the Fermi level are averaged over about 0.1 eV, so beside a steep edge they take in its tail.", "The rest of the states lies in shells that aren't named, such as most elements' outer s, or in no orbital, as between the atoms. Most metals' empty p shells aren't projected on, so their neighbours' counts and shares take in part of that weight.", "These states are calculated without spin–orbit coupling, which would split Au 5d, Bi 6p and In 5p."], "caution": "The crystal's structure or ground state is in some doubt; see the notes after the results.", "values": {"filled_shells": {"Au 5d": {"electrons_per_atom": 9.6, "centre_eV": -4.77, "lower_mark_eV": -5.9, "upper_mark_eV": -3.4}, "In 5s": {"electrons_per_atom": 1.5, "centre_eV": -5.01, "lower_mark_eV": -7.6, "upper_mark_eV": -1.0}, "In 5p": {"electrons_per_atom": 1.9, "centre_eV": -3.6, "lower_mark_eV": null, "upper_mark_eV": -0.6}, "Bi 6s": {"electrons_per_atom": 1.9, "centre_eV": -10.92, "lower_mark_eV": -12.3, "upper_mark_eV": -3.6}, "Bi 6p": {"electrons_per_atom": 3.1, "centre_eV": -3.48, "lower_mark_eV": -6.8, "upper_mark_eV": -0.5}}, "states_at_the_fermi_level_per_eV_per_atom": 0.38, "mean_states_per_eV_per_atom_in_ranges_from_the_fermi_level": {"−1.5 to 0 eV": 0.39, "−0.3 to 0 eV": 0.39, "0 to 0.3 eV": 0.37, "0 to 1.5 eV": 0.38}, "shares_at_the_fermi_level_percent": {"Bi 6p": 37, "In 5p": 24, "Au 5d": 11, "In 5s": 9, "Bi 6s": 2, "the rest": 16}, "states_at_the_fermi_level_per_eV_per_atom_of_its_element": {"Au 5d": 0.087, "In 5s": 0.13, "In 5p": 0.37, "Bi 6s": 0.033, "Bi 6p": 0.56}}, "structure": {"cell": {"a": 4.26, "b": 3.934, "c": 5.726, "beta": 105.59}, "sites": [["Au", "1a", 0, 0, 0], ["Au", "1b", 0.2973, 0.5, 0.3728], ["In", "1a", 0.8245, 0, 0.4739], ["Bi", "1b", 0.4723, 0.5, 0.8927]], "relaxed_in": "r²SCAN", "starting_structure": "a calculated one from the Alexandria database"}, "ground_state": {"method": "r²SCAN", "program": "our DFT code", "energy_above_hull_meV_per_atom": 46, "magnetic_order": "none"}, "notes_on_the_results": {"notes": ["Part of In 5p lies far down, among the s bands, which pull its lower mark down to −8.6 eV, so that isn't given as a value.", "Within 1.5 eV of the Fermi level the density of states, per eV and atom and averaged over about 0.1 eV, is highest (0.45) at −0.85 eV. Within 1.5 eV of the Fermi level it is lowest (0.35) at −1.25 eV.", "The remaining notes are on the crystal's structure and ground state.", "The crystal's relaxation moved far from the starting structure.", "The crystal lies 46 meV per atom above another structure of this formula, one built by analogy with a form of Au₂SnBi, in space group Pmmn."]}, "run_times": {"this_property": ["Our DFT code, r²SCAN single point with density of states (4 atoms, 567 k-points, 3,264-point k-mesh for the density of states): 26 s on 16 vCPUs (AMD EPYC)."]}}